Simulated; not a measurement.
{"formula": "TlBH4", "space_group": "Imm2", "property": "effective masses", "method": {"name": "r²SCAN without spin–orbit coupling or phonons, as the bare bands' conductivity masses, averaged over each edge's carriers at 300 K", "program": "The DFT code and BoltzTraP2 26.3.1", "known_error": "Without spin–orbit coupling, masses in compounds of Tl, Pb, Bi, Po or At can be far off, and in our tests on two lead chalcogenides were about four times the measured ones or more."}, "notes": ["A carrier's mass is the harmonic mean over directions.", "The distance to the next band is the least at one k-point, among the states within 0.1 eV of the edge.", "Spin–orbit coupling on its heavy atoms can change the masses markedly.", "Coordinates of k are in the reciprocal axes of the conventional cell.", "The remaining notes are on the crystal's structure and ground state.", "The gap in r²SCAN is typically 20 to 30% too narrow, by our tests.", "With spin–orbit coupling a gap in r²SCAN is usually too narrow, so it needn't be nearer the real one than the gap without."], "values": {"electron_mass_mₑ": 0.86, "electron_masses_by_direction_mₑ": {"along c": 0.65, "along a": 1.0, "along b": 1.0}, "electron_density_of_states_mass_mₑ": 2.5, "effective_density_of_conduction_states_at_300_K_per_cm3": 9.7e+19, "conduction_bottom_at": "near k = (0, 0.26, 0.48)", "distance_to_the_next_conduction_band_eV": 0.37, "hole_mass_mₑ": 0.71, "hole_masses_by_direction_mₑ": {"along c": 0.56, "along a": 0.74, "along b": 0.94}, "hole_density_of_states_mass_mₑ": 1.2, "effective_density_of_valence_states_at_300_K_per_cm3": 3.2e+19, "valence_top_at": "zone-boundary point k = (0.5, 0.5, 0)", "distance_to_the_next_valence_band_eV": 1.4}, "structure": {"cell": {"a": 5.146, "b": 6.525, "c": 4.635}, "sites": [["Tl", "2a", 0, 0, 0], ["B", "2b", 0, 0.5, 0.1367], ["H", "4c", 0.3052, 0, 0.484], ["H", "4d", 0, 0.3486, 0.2946]], "relaxed_in": "r²SCAN", "starting_structure": "a calculated one from the Alexandria database"}, "ground_state": {"method": "r²SCAN", "program": "dft", "energy_above_hull_meV_per_atom": 11, "magnetic_order": "none"}, "run_times": {"this_property": ["r²SCAN single point with band energies, 6 runs (6 atoms, 5×5×5 k-mesh): from 6 s (bands at 1 k-point) to 14 s (bands at 320 k-points) on 4 vCPUs (Intel Xeon), summing to 59 s.", "BoltzTraP2, band interpolation and Boltzmann transport (6 atoms, 3 bands, 625 irreducible k-points): 11 s on 4 vCPUs (AMD EPYC).", "Together these used 4.7 vCPU-minutes."]}}